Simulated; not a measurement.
{"formula": "ZnIn2Te4", "space_group": "I-4", "property": "relaxed structure and ground state", "method": {"name": "BLYP", "program": "dft", "in_general": "The crystal is relaxed with density functional theory in a plane-wave PAW code, using BLYP, a GGA functional, with spin. DFT starts from a learned potential's guess (PET-MAD or PET-OMat) where that lies near the starting structure, and from the starting structure too where the guess goes far. A few collinear magnetic orders are tried wherever a moment survives, and the relaxation keeps the starting symmetry unless such an order lowers it. All this is at 0 K, for perfectly ordered crystals, without zero-point energy, spin–orbit coupling, a Hubbard U or long-range dispersion forces.", "caveats": ["Spin–orbit coupling, which is left out, may narrow this gap. In our tests on 257 tellurides, pooled over methods from PBE and r²SCAN to hybrids and G₀W₀, it took 0.2 eV off the gap in the median, and up to 0.6."]}, "structure": {"cell": {"a": 6.435, "c": 13.005}, "sites": [["Zn", "2a", 0, 0, 0], ["In", "2b", 0, 0, 0.5], ["In", "2c", 0, 0.5, 0.25], ["Te", "8g", 0.2221, 0.258, 0.871]], "relaxed_in": "BLYP", "starting_structure": "a calculated one from the Materials Project", "before_relaxation": {"space_group": "I-4", "cell": {"a": 6.209, "c": 12.495}, "sites": [["Zn", "2a", 0, 0, 0], ["In", "2b", 0, 0, 0.5], ["In", "2c", 0, 0.5, 0.25], ["Te", "8g", 0.2169, 0.2617, 0.8691]]}}, "values": {"volume_Å3_per_atom": 38.46, "density_g_per_cm3": 4.97, "formation_energy_eV_per_atom": -0.456, "band_gap_eV": 0.65, "least_direct_gap_eV": 0.65, "magnetic_order": "none"}, "notes_on_the_results": {"notes": ["Relaxed ZnIn₂Te₄: space group I-4, 7 atoms in the primitive cell, 38.46 Å³ per atom, 4.97 g/cm³", "Neighbours: Zn has 4 Te at 2.76 Å [ZnTe₄ tetrahedron, angles 105 to 112°]. In1 has 4 Te at 2.90 Å [InTe₄ tetrahedron]. In2 has 4 Te at 2.90 Å [InTe₄ tetrahedron, angles 107 to 114°]. Te has 1 Zn at 2.76 Å and 2 In at 2.90 Å.", "Formation energy: −0.456 eV per atom, from hcp Zn (space group P6_3/mmc), tetragonal In (space group I4/mmm) and trigonal Te (space group P3_121).", "Magnetism: no moments survive from a start with parallel spins.", "Band gap (BLYP): 0.65 eV, direct, at Γ. Spin–orbit coupling, which is left out, may narrow this gap. In our tests on 257 tellurides, pooled over methods from PBE and r²SCAN to hybrids and G₀W₀, it took 0.2 eV off the gap in the median, and up to 0.6."]}, "run_times": {"this_calculation": ["BLYP single point, 2 runs (7 atoms): 5 s (36 k-points, spin-polarised) and 7 s (128 k-points) on 4 vCPUs (AMD EPYC).", "BLYP relaxation, 3 runs (7 atoms): from 9 s (75 k-points, 4 steps) to 10 s (128 k-points, 3 steps) on 4 vCPUs (AMD EPYC), summing to 29 s.", "BLYP single point with band energies, 4 runs (7 atoms, 5×5×5 k-mesh): from 7 s (bands at 13 k-points) to 14 s (bands at 80 k-points) on 4 vCPUs (AMD EPYC), summing to 35 s.", "Together these used 5.1 vCPU-minutes."]}}